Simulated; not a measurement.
{"formula": "Y2Pd5Cu2Zn", "space_group": "P4/mbm", "property": "optical response and colour of a metal", "method": {"name": "r²SCAN", "program": "dft", "known_error": "In our tests on 21 metals, its reflectance near 633 nm missed the measured one by 4 percentage points in the median, but by 19 to 28 in copper, TiN and AuAl₂, and in an earlier test by 38 in VN."}, "notes": ["The spectrum is that of independent particles, without local fields or spin–orbit coupling. The free electrons' damping isn't calculated, but taken as 0.1 eV. The transitions between bands are smeared by 0.1 eV, and their lifetimes, which would smooth peaks and dips, are left out.", "A reflectance is a flat surface's at normal incidence, and the colour is that of its mirror reflection in daylight. They and ε are means over polarisations. The film is free-standing and has that mean ε, and the sunlight is AM1.5G. The sphere is far smaller than the wavelength, and a value for a range is a mean over photon energy.", "r²SCAN puts the filled d bands of Cu too high, so any transitions from them begin too low, in a true metal by some tenths of an eV.", "The lowest plasmon is taken as the first energy at which ε₁ rises through zero with an ε₂ under 2, or under 5 if that zero is sharp. The strongest peak of energy loss can lie far higher. Over 8 eV ε₁ often grazes zero, so the plasmon can be many eV wide, and another zero could have counted. Its energy hasn't been tested against measurement."], "values": {"unscreened_plasma_energy_of_free_electrons_eV": 3.36, "least_unscreened_plasma_energy_over_polarisations_eV": 2.71, "polarisation_of_plasmon_and_onset": "along c", "lowest_plasmon_eV": 10.16, "interband_onset_eV": null, "reflectance_percent": {"450 nm": 54, "550 nm": 60, "633 nm": 61, "650 nm": 61}, "permittivity_at_633_nm": {"ε1": -5.6, "ε2": 23}, "interband_ε2": {"0.5 eV": 76, "0.75 eV": 54, "1 eV": 39, "1.25 eV": 31, "1.5 eV": 31, "2 eV": 22, "3 eV": 10, "5 eV": 7.1}, "plasmonic_quality_−ε1/ε2_at_633_nm": 0.25, "colour_CIELAB": {"L*": 82, "a*": 1, "b*": 5, "C*": 5}, "sunlight_absorbed_by_an_opaque_piece_percent": 39, "daylight_through_a_10_nm_film_percent": 24, "width_of_hyperbolic_range_eV": 0.0, "absorption_of_a_small_sphere_in_water_um2_per_um3": {"400 to 700 nm": 17, "700 to 1350 nm": 4.5}, "mean_interband_ε2_from_800_to_2500_nm": 44}, "structure": {"cell": {"a": 9.315, "c": 3.81}, "sites": [["Y", "4g", 0.1755, 0.6755, 0], ["Pd", "2c", 0, 0.5, 0.5], ["Pd", "8j", 0.0682, 0.2015, 0.5], ["Cu", "4g", 0.3773, 0.8773, 0], ["Zn", "2a", 0, 0, 0]], "relaxed_in": "r²SCAN", "starting_structure": "a calculated one from the Alexandria database"}, "ground_state": {"method": "r²SCAN", "program": "dft", "energy_above_hull_meV_per_atom": 51, "magnetic_order": "none"}, "notes_on_the_results": {"notes": ["The free electrons' plasma energy is 3.36 eV (2.7 across c and 4.4 along c). The plasmon is given for light polarised along c, where the crystal conducts best. That polarisation's ε₁ first rises through zero at 9.04 eV, but with an ε₂ of 2.4 that is too damped to count as a plasmon. With such a loss a zero counts only if its width is under a fifth of its energy, and this one's width is 7.13 eV. The lowest zero that is sharp, or has little loss, is the plasmon at 10.16 eV.", "For light polarised along c, the ε₂ of the transitions between bands is already over 1 at 0.3 eV, the lowest energy that is looked at, so no onset is given. A clear window, in which it stays under 1 just above the plasmon, is looked for only where the plasmon lies under 5 eV.", "At 633 nm, by axis, ε is −1.3 + 23i across c and −14 + 21i along c. Depending on the polarisation, it reflects 57% across c and 70% along c, a contrast of 12 points by the unrounded values.", "The absorption of a small sphere of it in water has no strong, clear peak between 0.5 and 5 eV, but rises to 71 μm² per μm³ by 5 eV. The sphere's plasmon needs ε₁ near −3.5 and a small ε₂.", "From 1.12 eV to 1.84 eV, ε₁ is negative for one polarisation and positive for another, and that is the widest of several such stretches. But to count as hyperbolic it has to be larger in size than ε₂ in both, and no such range is 0.05 eV wide. Within that stretch it comes nearest at 1.36 eV, where ε is 3.3 + 27i across c and −5.6 + 36i along c."]}, "run_times": {"this_property": ["r²SCAN single point with independent-particle optics (20 atoms, 192 k-points, 96-point k-mesh for the optics, 335 bands, k·p interpolation between the k-points): 5.0 min on 4 vCPUs (Intel Xeon)."]}}